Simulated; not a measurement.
{"series": "Core levels after adsorption of single atoms on bare Ta(110)", "what_changes": "the element", "about": "These values are gathered from the members' own records, and the series may have further members that aren't given here. A pair of members is compared in the methods that have both. The methods disagree on it if two put it in opposite orders, each by more than any stated margin, and it's otherwise too close to tell if one is within that margin. Signs are counted likewise. A percentage is null where the mean size is within the margin. Agreement between methods doesn't show that they're right.", "quantities": [{"quantity": "shift from the substrate's own line, of a surface atom that the species has changed, in eV", "methods_and_checks": ["Plane-wave PAW DFT in VASP 6.6.1, as the difference of total energies with and without a core hole, corrected on a surface for the hole's periodic images. Each functional takes the same structure, which r²SCAN+rVV10 in our DFT code relaxed, mostly from a learned potential's proposal. Each element's binding energies are tied to one measured line, so the functionals' agreement on their size shows little, and it's their changes between members that test them. The runs have a frozen core, and on our test molecules r²SCAN's 2p shifts of Al, Si, P and S were on average 6 to 7% larger than all-electron PySCF's, by up to 0.6 eV, and some metals' were off by as large a share or more. A small shift whose initial- and final-state parts nearly cancel can be off by a larger one. A member with unlike atoms of an element gives the sort that its note names. Unless the quantity names an element, that atom can be of another element from one member to the next, as the one that binds comes first. Outside metals each face has its own zero, its vacuum level, so a change of binding energy between faces includes that of their potentials, and spectra wouldn't show it as it stands. Members can differ in their site and coverage, and their own records have the known errors."], "members": [{"member": "N", "note": "4f7/2 of surface Ta bonded to 9 Ta, and to N of the species", "r²SCAN": 0.52, "RPBE": 0.46, "PBEsol": 0.45}, {"member": "O", "note": "4f7/2 of surface Ta bonded to 10 Ta, and to O of the species", "r²SCAN": 0.81, "RPBE": 0.75, "PBEsol": 0.75}], "agreement": {"margin": 0.1, "all methods": {"on_each_member's_sign": {"agree": 2, "disagree": 0}, "on_each_pair's_order": {"agree": 1, "disagree": 0}}, "RPBE against r²SCAN": {"on_each_member's_sign": {"agree": 2, "disagree": 0}, "on_each_pair's_order": {"agree": 1, "disagree": 0}, "mean_difference": -0.06, "mean_absolute_difference_as_percent_of_the_mean_size": 9.0, "mean_absolute_difference_in_changes_between_members_as_percent_of_their_mean_size": 0.0}, "PBEsol against r²SCAN": {"on_each_member's_sign": {"agree": 2, "disagree": 0}, "on_each_pair's_order": {"agree": 1, "disagree": 0}, "mean_difference": -0.065, "mean_absolute_difference_as_percent_of_the_mean_size": 9.8, "mean_absolute_difference_in_changes_between_members_as_percent_of_their_mean_size": 3.4}}}]}